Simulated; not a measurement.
{"formula": "SrYFe2O6", "space_group": "Pmn2_1", "property": "electric field gradients and quadrupole couplings", "method": {"name": "r²SCAN+U (U = 2.5 eV on Fe)", "program": "dft", "known_error": "In our tests on 74 crystals, none a known magnet or with a U, 83 quadrupole couplings lay typically 10% from the measured ones, but small ones can be far off, and in four salts with nearly degenerate d orbitals Fe's Mössbauer splittings were mostly 1.6 to 3 times too large."}, "notes": ["The gradients are for atoms at rest. Vzz is the tensor's principal value of largest size. A coupling is the size of eQVzz/h, for the isotope's tabulated quadrupole moment Q (Stone, IAEA, INDC(NDS)-0833, 2021). A site's number counts its element's sites in the structure's order.", "The gradients are those of the magnetic state, whose order, uneven filling of the orbitals or slight distortion can give a site a gradient or an asymmetry that the structure's symmetry forbids. Where it makes a site's atoms differ, the largest is given. An NQR line leaves out the hyperfine field of that order, which would split it.", "The remaining notes are on the crystal's structure and ground state.", "r²SCAN+U can choose the wrong magnetic order, or give one to a crystal that really has none."], "caution": "Some of these results are doubtful; see the notes after them.", "structure": {"cell": {"a": 7.606, "b": 5.568, "c": 5.39}, "sites": [["Sr", "2a", 0, 0.2224, 0], ["Y", "2a", 0, 0.684, 0.4806], ["Fe", "4b", 0.2491, 0.7618, 0.9935], ["O", "2a", 0, 0.2749, 0.5474], ["O", "2a", 0, 0.7665, 0.8969], ["O", "4b", 0.2012, 0.9442, 0.2977], ["O", "4b", 0.2191, 0.4725, 0.2245]], "relaxed_in": "r²SCAN+U (U = 2.5 eV on Fe)", "starting_structure": "a guess, made by putting other elements into another crystal's structure, and relaxing or resizing it with learned potentials"}, "values": {"sites": {"Sr": {"Vzz_1e21_V_per_m2": 4.28, "asymmetry": 1.0, "isotope": "87Sr", "quadrupole_coupling_size_MHz": 31.6, "highest_NQR_line_MHz": 4.81}, "Y": {"Vzz_1e21_V_per_m2": -5.9, "asymmetry": 0.19}, "Fe": {"Vzz_1e21_V_per_m2": -1.47, "asymmetry": 0.26}, "O1": {"Vzz_1e21_V_per_m2": 10.2, "asymmetry": 0.2, "Vzz_axis": "along a (towards a neighbouring Fe)", "isotope": "17O", "quadrupole_coupling_size_MHz": 6.32, "highest_NQR_line_MHz": 1.88}, "O2": {"Vzz_1e21_V_per_m2": 7.78, "asymmetry": 0.33, "Vzz_axis": "along a", "isotope": "17O", "quadrupole_coupling_size_MHz": 4.82, "highest_NQR_line_MHz": 1.41}, "O3": {"Vzz_1e21_V_per_m2": 6.49, "asymmetry": 0.34, "Vzz_axis": "at 16° to its shortest bond (to Fe)", "isotope": "17O", "quadrupole_coupling_size_MHz": 4.02, "highest_NQR_line_MHz": 1.18}, "O4": {"Vzz_1e21_V_per_m2": 9.11, "asymmetry": 0.45, "Vzz_axis": "towards a neighbouring Fe", "isotope": "17O", "quadrupole_coupling_size_MHz": 5.64, "highest_NQR_line_MHz": 1.63}}}, "ground_state": {"method": "r²SCAN+U", "program": "dft", "energy_above_hull_meV_per_atom": 36, "magnetic_order": "antiferromagnetic"}, "notes_on_the_results": {"notes": ["By Löwdin's projections, O1's p orbital along the axis of Vzz holds 1.54 electrons, and the two across it 1.75 each on average; O2's p orbital along the axis of Vzz holds 1.58 electrons, and the two across it 1.74 each on average; O4's p orbital along the axis of Vzz holds 1.56 electrons, and the two across it 1.74 each on average. These counts move charge from anions to cations, so they compare only between sites with like neighbours, and to about 0.03 electron. In our tests such counts followed large changes of a gradient, but not always those of about 10%.", "At Sr, Y and Fe, a coarser mesh of k-points may change the gradient by up to a quarter, or by 0.04 × 10²¹ V/m² where it is small.", "Where the asymmetry is near 1, Vzz's sign and axis say little.", "The remaining notes are on the crystal's structure and ground state.", "The electrons with a U may settle in several states, and this is the lowest that a search found in this cell.", "The crystal comes out as a metal with its U, which suits insulators: a U favours moments, and an order of charges or orbitals that would open a gap can be missed."]}, "run_times": {"this_property": ["r²SCAN+U single point with electric field gradients, 2 runs (40 atoms, spin-polarised): 91 s (120 k-points) and 2.0 min (210 k-points) on 16 vCPUs (Intel Xeon).", "r²SCAN+U single point (40 atoms, 210 k-points, spin-polarised): 85 s on 16 vCPUs (AMD EPYC).", "Together these used 80 vCPU-minutes."]}}